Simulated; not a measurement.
{"material": "amorphous Zr₄₄La₂₂Al₂₀Hf₁₄ oxide", "nominal_atomic_percent": {"Al": 7.17, "Hf": 5.02, "La": 7.89, "O": 64.16, "Zr": 15.77}, "how_its_cells_were_made": "The learned potential PET-MAD-S 1.6 cooled 6 melts of about 100 atoms (starting temperature 3300 to 4400 K) at 74 to 97 K/ps, with its pressure corrected to DFT's, to 45% of their starting temperature, and then to 300 K in a few ps. VASP, in r²SCAN+rVV10 without spin, then relaxed each glass's atoms and volume at 0 K. Springs kept the hot anions from pairing. So fast a quench leaves more disorder than a real glass has, and the composition may really crystallise or unmix.", "cell": "Number 4 of 6. One cell's values scatter about the glass's.", "atoms_in_the_cell": {"Al": 7, "Hf": 5, "La": 7, "O": 63, "Zr": 16}, "structure": {"method": "A learned potential's quench, last relaxed in r²SCAN+rVV10 by our DFT code.", "cubic_cell_side_angstrom": 10.934, "positions_angstrom": {"Al": [[8.68, 2.34, 8.83], [2.4, 3.86, 0.64], [7.95, 4.21, 4.31], [10.93, 3.12, 3.03], [4.34, 4.67, 6.81], [6.51, 2.7, 6.66], [10.47, 2.62, 0.41]], "Hf": [[1.29, 9.45, 6.74], [2.84, 3.95, 3.96], [5.8, 6.67, 4.45], [5.65, 4.74, 1.64], [8.33, 8.15, 2.05]], "La": [[10.93, 3.38, 6.17], [5.77, 2.02, 10.86], [3.14, 9.81, 9.79], [2.46, 0.73, 2.66], [3.65, 1.11, 6.65], [9.94, 0.29, 3.94], [10.04, 7.14, 5.41]], "O": [[7.9, 10.21, 6.97], [6.33, 6.64, 8.65], [10.33, 4.17, 1.51], [5.03, 10.49, 4.17], [0.77, 4.69, 3.77], [5.8, 5.42, 6.15], [7.51, 0.35, 4.03], [6.89, 4.26, 0.13], [6.98, 5.37, 3.27], [9.18, 3.23, 10.28], [2.39, 10.24, 5.23], [9.76, 7.05, 3.08], [6.51, 7.86, 5.93], [1.17, 3.04, 10.56], [4.15, 3.6, 0.58], [3.84, 5.92, 7.9], [2.04, 5.56, 0.95], [10.26, 6.6, 0.53], [7.62, 9.17, 9.34], [1.77, 10.89, 8.09], [5.17, 8.88, 9.04], [2.82, 8.32, 7.74], [4.27, 5.06, 3.25], [1.41, 7.76, 5.53], [6.77, 3.06, 4.95], [1.88, 7.2, 2.94], [0.69, 10.3, 2.66], [2.01, 3.12, 2.22], [7.78, 3.44, 7.68], [6.3, 2.85, 2.24], [9.38, 3.2, 4.0], [0.23, 5.53, 6.56], [4.66, 7.65, 3.02], [7.4, 1.21, 9.23], [7.64, 6.76, 0.71], [8.69, 7.47, 7.28], [6.87, 9.17, 0.99], [4.9, 3.11, 7.28], [5.07, 9.78, 6.79], [9.0, 5.66, 9.13], [2.82, 4.64, 5.86], [1.85, 2.54, 7.55], [10.16, 1.95, 7.94], [1.37, 5.88, 9.03], [9.28, 9.84, 1.94], [3.91, 2.23, 4.3], [4.92, 6.31, 0.56], [4.03, 7.3, 5.44], [1.86, 8.15, 0.07], [0.23, 8.07, 7.95], [4.68, 0.65, 9.14], [6.12, 1.0, 6.45], [5.05, 0.62, 1.8], [1.76, 0.32, 0.1], [3.2, 9.44, 2.41], [10.55, 1.66, 1.91], [0.84, 2.05, 4.33], [10.33, 9.22, 10.07], [10.34, 9.75, 6.1], [8.49, 5.3, 5.62], [7.06, 8.47, 3.59], [4.51, 8.73, 0.47], [10.27, 1.05, 10.36]], "Zr": [[3.26, 7.29, 1.34], [8.76, 5.11, 0.04], [5.33, 9.58, 2.26], [0.96, 1.6, 9.04], [6.34, 10.57, 8.37], [2.89, 8.47, 4.22], [0.41, 7.3, 9.92], [0.38, 5.99, 2.23], [7.73, 5.69, 7.54], [1.94, 6.38, 7.22], [9.23, 9.15, 8.13], [6.61, 9.9, 5.38], [4.91, 7.67, 7.37], [10.83, 10.51, 0.69], [5.9, 1.59, 3.69], [6.19, 7.8, 10.49]]}}, "density": {"method": "The volume that VASP's r²SCAN+rVV10 gave after the learned potential's quench.", "known_error": "It was 4% from the measured density (root mean square) in 45 oxide glasses and dense films.", "g_per_cm3": 5.74}, "thermal_conductivity": {"method": "Calculated by the harmonic theory of Allen and Feldman, in r²SCAN+rVV10 without spin, by our plane-wave PAW DFT code. That relaxed the cell's atoms again at its volume, to 0.003 eV/Å, and found its force constants by perturbation theory, at 500 eV and Γ. They were interpolated to 4×4×4 wavevectors, with the long-ranged forces of the Born charges. A mode's diffusivity sums its couplings to the others by the heat flux, and we gave that sum's delta function a Gaussian's standard deviation of 1.2 meV, which is four spacings of the lower half of the modes. The modes have Bose–Einstein statistics, and the structure is frozen at every temperature. Anharmonicity, the long free paths of sound waves, any electrons' heat and a film's interfaces are left out.", "known_error": "It usually reads low, and it failed its check on films. For about 55 bulk oxide glasses at room temperature, it gave a median 0.8 of the measured value, and 0.65 to 1.1 for eight in ten. About a quarter of those were measured as diffusivities, which we multiplied by our own heat capacities. For 19 oxide and nitride films the median was 0.8 too, but that range was 0.5 to 1.6, and it predicted the changes between one laboratory's films no better than assuming none. In–Zn and In–Ga–Zn oxides read 0.45 to 0.75, and no oxide of Hf or Zr could be checked. Other temperatures are nearly unchecked, and the cold values can be much lower still, as Si₃N₄'s was at 100 K.", "at_300_k_w_per_m_k": 0.846, "along_x_y_and_z_at_300_k_w_per_m_k": [0.884, 0.804, 0.85], "by_temperature_w_per_m_k": {"100 K": 0.404, "150 K": 0.572, "200 K": 0.695, "250 K": 0.783, "300 K": 0.846, "400 K": 0.923, "500 K": 0.966, "600 K": 0.992}}, "dielectric_response": {"method": "Perturbation theory in r²SCAN+rVV10 by our DFT code, on a shifted 2×2×2 mesh, with the ions' part from the harmonic modes at Γ. One soft mode can dominate that part in a cell.", "known_error": "These weren't themselves checked against measurements. In 356 oxide cells both constants were a median 2% above those of a method in VASP, whose static constant erred by about 25% against measured oxides. That one was 1.6 to 1.8 times too high for five of nine films with much La or Zr, and only 0.4 to 0.6 of the four highest measured constants, those of Nb₂O₅, SrTa₂O₆, LaLuO₃ and a bismuth borate.", "electronic_dielectric_constant": 4.09, "static_dielectric_constant": 19.2, "mean_born_charges_e": {"Al": 2.93, "Hf": 4.85, "La": 4.18, "O": -2.42, "Zr": 4.89}}, "run_times": ["r²SCAN+rVV10 relaxation, perturbation theory with a field and Allen–Feldman sums in our DFT code (98 atoms): 578 s on 16 vCPUs (AMD EPYC)."]}